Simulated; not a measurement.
{"film": "amorphous Zr₂Al₂O₇", "gas": "H₂", "method": "Plane-wave PAW DFT in VASP 6.6.1, at Γ, in fixed periodic cells with one neutral molecule or atom of the gas. The learned potential PET-MAD-S 1.6, with D3, proposed the sites and paths, and chose the optimiser's steps. Any structure here was then relaxed on r²SCAN+rVV10's own forces, with a cutoff of 400 eV and VASP's standard PAW datasets for most non-metals. Those settings also gave the vibrations, and leave multiple bonds such as N₂'s about 1% too long. Energies are single points at those structures, with more accurate datasets and a cutoff of 600 eV, in r²SCAN+rVV10, rev-vdW-DF2, PBE0-D3(BJ) and r²SCAN. The last lacks long-range dispersion, and any of them may prefer another site or path than the first's. Spin is assumed to be absent. Energies have no zero-point or thermal term, unless they say so.", "cells": "The film is modelled by 6 periodic cells, with no surface, which were chosen from 8 for a low energy and a wide gap. First the learned potential PET-MAD-S 1.6 quenched them from the melt at a median of about 60 K/ps, with springs to keep hot anions from pairing. r²SCAN, in an earlier build of our DFT code, then aged each by keeping whichever of over 100 local disturbances lowered it, and r²SCAN+rVV10 relaxed it to zero stress. This case tried 5 of them, with their atoms relaxed again in VASP.", "check_against_measurements": "This case has no verdict of its own. r²SCAN+rVV10's medians, with zero-point energy, were compared with measurements by marks that were set beforehand. Plain, melt-quenched amorphous SiO₂ passes, against silica glass. For He, Ne, H₂, O₂, Ar and N₂ the barriers to diffusion are off by 0.11 eV (14%) on average, and the permeabilities, at 200 to 1,000 °C, by a factor of 5. With Kr too, the permeabilities' activation energies are off by 0.16 eV (19%). Ar's barriers are too high, and O₂'s and N₂'s too low. SiO₂ of ordinary density that was built by bond switching is too open: its permeabilities are about 30 times too high, and their activation energies just miss their mark of 25%. A looser set of four barriers to diffusion, whose real films may differ from these cells, is off by 44%, and misses its mark of 35%. He's in amorphous ZrSiO₄ is within 1%, and water's is too low by under 10% in SiO₂ and by about a quarter in porous SiCOH, but H₂'s in hydrogenated carbon is six times too high. Against membranes that probably have pores or defects, with no mark, the activation energies of He and H₂ in SiC:H are six to eight times too high, and in the most methylated SiCOH, He's is about 20% too high and CO₂'s a third of the measured one. So a deposited film may pass a gas far more easily than these cells do.", "known_errors": "These are of the barrier to permeation in r²SCAN+rVV10, with percentages of the values' mean size. A case's cells scatter by 0.42 eV (37%) on average, as a standard deviation, so a median of five is itself rough. In cells of 22 films, nearly all of light elements, eight k-points or single points in a second code (our DFT code) each moved it by under 0.01 eV (under 1%) on average. Relaxing at the final settings moved it by 0.02 eV (1%), mostly through one cell that fell by a fifth. In the learned potential, eight copies of the cell with one molecule lowered it by 0.04 eV (3%) on average, and by up to 0.12 eV, in the 20 that converged. A harder search from another seed gave the same value, to 0.03 eV, in 24 of 28 cells, a lower one in two, a higher one in one, and no path in one. ", "film_alone": {"atoms_in_a_cell": {"Al": 20, "O": 70, "Zr": 20}, "density_g_per_cm3": 4.66, "median_gap_at_Γ_eV": {"r²SCAN+rVV10": 3.95, "rev-vdW-DF2": 3.5, "PBE0-D3(BJ)": 5.84, "r²SCAN": 3.97}}, "definitions": "A cell's path is the lowest that was found on which the gas can go on without end, in any one direction, through the periodic film. A window is a narrow place between two voids, and a top is a maximum of the energy along a path. The barrier to permeation is the highest top's energy minus the free gas's, and is negative where the whole path lies below that. The barrier to diffusion is that top's energy minus the cell's lowest site's, for a gas that has come to equilibrium among the sites. The gas has to stay whole, with no new covalent bond, though it may bind to a metal's ion, and H₂O, NH₃, HF and H₂ to any cation. Nothing here includes pinholes, cracks, grain boundaries, pores wider than a cell or transport after a reaction, any of which can carry far more in a real film. The potential searched the windows, dropping any hop in which the gas reacts, and it alone shows that a path joins up. DFT converged those of its tops that could be the highest, and their rivals, and then relaxed to both sides of the highest. A ring is a loop of the film's bonds at that top. The gas is followed in straight lines from the top to the minima on both sides, and may cross the smallest ring well before or after the top, which counts only if that ring is still whole. A larger ring is also named if one was found around the gas at the top. A top's lowest vibration is taken for the one along the path, and is left out. The gas's vibrations are harmonic, with the film held. One whose force constant is negative or under 0.05 eV/Å² is listed as soft, and is raised to that wherever it's used. The film's strain energy is that of its atoms as they stand, with the gas taken away, minus the relaxed film's. Two of the film's atoms count as bonded up to 0.33 Å beyond their covalent radii's sum, but not a metal to a metal, Si or Ge, nor two cations that only share an edge. A bond is listed as broken or made only if their distance also changes by more than 0.5 Å.", "cells_with_a_value": 5, "doubts": ["Some of these results are doubtful; see the notes after them."], "median_barrier_to_permeation_eV": {"r²SCAN+rVV10": 2.25, "rev-vdW-DF2": 2.33, "PBE0-D3(BJ)": 2.03, "r²SCAN": 2.35}, "methods_with_dispersion_agree_on_that": {"on_the_sign": true, "spread_eV": 0.3, "as_a_percent_of_r²SCAN+rVV10's": 13}, "median_barrier_to_diffusion_eV": {"r²SCAN+rVV10": 2.05, "rev-vdW-DF2": 2.04, "PBE0-D3(BJ)": 1.9, "r²SCAN": 2.02}, "r²SCAN+rVV10's_medians_with_the_gas's_zero-point_energy_eV": {"permeation": 2.46, "diffusion": 2.07}, "rough_permeability": {"about": "By transition-state theory at each cell's highest top alone: (kT/h) × (q_top/q_gas) × exp(−E/kT) × L²/(3V) ÷ RT. E is the barrier to permeation with no zero-point energy, L the path's repeat and V the cell's volume. q_top is the partition function of the gas's vibrations there, less the lowest, and q_gas the free ideal gas's in a unit volume, both from the bottoms of their wells. Every method takes r²SCAN+rVV10's vibrations. For a dilute gas, the flux through a film is this times the difference in pressure, divided by the thickness. It leaves out other paths and tops, tunnelling, the film's own motion and any change in the film on heating. It's therefore uncertain by a power of ten at best, and by many where the barrier is high, the film is cold or the cells differ.", "median_log10_of_mol_per_m_s_Pa": {"25 °C": {"r²SCAN+rVV10": -54.4, "rev-vdW-DF2": -55.9, "PBE0-D3(BJ)": -50.7, "r²SCAN": -56.0}, "200 °C": {"r²SCAN+rVV10": -39.4, "rev-vdW-DF2": -40.3, "PBE0-D3(BJ)": -37.1, "r²SCAN": -40.4}, "400 °C": {"r²SCAN+rVV10": -31.8, "rev-vdW-DF2": -32.4, "PBE0-D3(BJ)": -30.2, "r²SCAN": -32.5}}, "r²SCAN+rVV10's_in_each_cell": {"25 °C": [-53.9, -55.1, -55.2, -54.4, -52.9], "200 °C": [-39.0, -39.9, -39.9, -39.4, -38.4], "400 °C": [-31.5, -32.2, -32.2, -31.8, -31.1]}}, "by_cell": {"cell 1": {"search": "The potential tried 73 windows and relaxed 95 hops among 54 sites, in 56,997 force calls. The path repeats after 10.7 Å. DFT was run at 4 of its 6 tops, and at 2 of rival paths.", "highest_top": {"energy_above_the_free_gas_eV": {"r²SCAN+rVV10": 2.25, "rev-vdW-DF2": 2.38, "PBE0-D3(BJ)": 2.03, "r²SCAN": 2.35}, "r²SCAN+rVV10": {"it_is": "a converged saddle", "zero-point_energy_above_the_free_gas's_eV": 0.18, "gas's_wavenumbers_per_cm": [470, 690, 930, 1140, 4070], "gas's_bonds_Å": [0.755], "nearest_contacts_Å": "H···O 1.71, H···O 1.76, H···O 2.18, H···Zr 2.28, H···Al 2.40, H···Zr 2.41", "gas's_Bader_charge": -0.05, "from_its_centre_to_the_untouched_film's_nearest_atom_Å": 1.23, "film's_largest_move_Å": "O 1.11", "film's_strain_energy_eV": 1.13, "part_of_that_which_stays_once_the_film_is_relaxed_without_the_gas_eV": 0.06, "film's_bonds_changed": {"broken": {"Zr–O": 3}, "made": {"Al–O": 1, "Zr–O": 2}}, "gas's_atoms_from_its_centre_Å": "H 0.00 0.36 -0.10; H 0.00 -0.36 0.10", "film's_atoms_within_4_Å_of_that_centre": "O -0.53 1.62 -1.14; O 0.76 -1.94 -0.10; Zr -1.05 -0.53 -1.91; O -0.02 -0.72 2.26; O -1.99 0.69 1.27; Zr 1.93 -1.06 1.36; Al -1.45 2.23 0.31; O 1.06 -0.45 -2.51; O -2.14 -1.78 -0.57; O 2.69 0.80 0.69; Zr -1.82 -1.73 1.45; O -0.28 2.32 1.72; Al -0.66 0.91 2.74; Zr 1.23 2.55 -1.72; Zr 1.49 -2.48 -1.77; O -0.53 -2.36 -2.57; O 3.21 -1.15 -0.94; O 1.62 3.45 0.02; Al 3.73 0.54 -0.72; O -0.91 0.54 -3.73; O -3.20 2.21 -0.40; O 2.42 0.15 3.09; O -0.80 -3.61 1.35; O -3.07 -0.19 -2.46"}}, "barrier_to_diffusion_eV": {"r²SCAN+rVV10": 1.89, "rev-vdW-DF2": 1.91, "PBE0-D3(BJ)": 1.76, "r²SCAN": 1.86}, "the_step_across_that_top_in_r²SCAN+rVV10": {"gas's_move_Å": 3.9, "film's_largest_move_Å": 0.3, "smallest_ring_found_that_the_gas_passes_through": "AlZr₂O₃", "larger_ring_found_around_the_gas_at_the_top": "Al₂Zr₃O₅", "top_above_the_minima_on_its_two_sides,_at_the_relaxations'_settings_eV": [1.05, 0.65]}}, "cell 2": {"search": "The potential tried 74 windows and relaxed 117 hops among 52 sites, in 68,916 force calls. The path repeats after 10.6 Å. DFT was run at 3 of its 11 tops, and at 3 of rival paths.", "highest_top": {"energy_above_the_free_gas_eV": {"r²SCAN+rVV10": 2.3, "rev-vdW-DF2": 2.4, "PBE0-D3(BJ)": 2.04, "r²SCAN": 2.4}, "r²SCAN+rVV10": {"it_is": "a converged saddle", "zero-point_energy_above_the_free_gas's_eV": 0.21, "gas's_wavenumbers_per_cm": [660, 870, 1080, 1280, 3820], "gas's_bonds_Å": [0.772], "nearest_contacts_Å": "H···O 1.61, H···O 1.95, H···Zr 2.03, H···O 2.19, H···O 2.22, H···Al 2.38", "gas's_Bader_charge": -0.04, "from_its_centre_to_the_untouched_film's_nearest_atom_Å": 1.3, "film's_largest_move_Å": "O 1.98", "film's_strain_energy_eV": 1.51, "part_of_that_which_stays_once_the_film_is_relaxed_without_the_gas_eV": 0.05, "film's_bonds_changed": {"broken": {"Al–O": 1, "Zr–O": 1}, "made": {"Al–O": 1}}, "gas's_atoms_from_its_centre_Å": "H -0.33 0.18 -0.08; H 0.33 -0.18 0.08", "film's_atoms_within_4_Å_of_that_centre": "O -1.93 0.16 -0.23; Zr 1.30 1.59 0.26; O 2.28 -0.19 0.00; O 0.15 -2.29 -0.49; O -0.44 1.89 1.34; O 1.33 -0.50 -2.22; Al 1.76 -1.69 -1.07; Al -2.10 0.99 1.52; Zr -1.88 -1.90 -0.77; O 0.26 2.87 -1.19; O -1.77 -0.51 2.60; O 2.11 1.08 2.20; Al -0.60 -1.86 2.58; Zr 2.50 -1.11 1.83; O -1.09 0.46 -3.19; O 0.87 -0.87 3.29; O -1.35 -3.01 1.36; O 1.03 -2.82 2.08; Al 0.53 -0.21 -3.66; O 2.74 -2.48 0.34; Zr -1.31 2.36 -2.56; Al 0.19 -3.67 0.71; Al -3.65 0.58 -0.77; O -1.60 -2.07 -2.85; O -2.67 2.69 0.94; O 1.38 3.67 0.79"}}, "barrier_to_diffusion_eV": {"r²SCAN+rVV10": 1.72, "rev-vdW-DF2": 1.73, "PBE0-D3(BJ)": 1.61, "r²SCAN": 1.7}}, "cell 3": {"search": "The potential tried 73 windows and relaxed 57 hops among 45 sites, in 39,373 force calls. The path repeats after 11.0 Å. DFT was run at 4 of its 7 tops, and at 12 of rival paths.", "highest_top": {"energy_above_the_free_gas_eV": {"r²SCAN+rVV10": 2.26, "rev-vdW-DF2": 2.29, "PBE0-D3(BJ)": 2.14, "r²SCAN": 2.38}, "r²SCAN+rVV10": {"it_is": "a converged saddle", "zero-point_energy_above_the_free_gas's_eV": 0.25, "gas's_wavenumbers_per_cm": [930, 960, 1090, 1310, 4080], "gas's_bonds_Å": [0.755], "nearest_contacts_Å": "H···O 1.82, H···O 1.83, H···Al 1.89, H···O 2.07, H···O 2.14, H···O 2.14", "gas's_Bader_charge": -0.07, "from_its_centre_to_the_untouched_film's_nearest_atom_Å": 1.78, "film's_largest_move_Å": "O 0.62", "film's_strain_energy_eV": 0.68, "film's_bonds_changed": "none", "gas's_atoms_from_its_centre_Å": "H -0.07 0.37 -0.05; H 0.07 -0.37 0.05", "film's_atoms_within_4_Å_of_that_centre": "Al 0.60 -0.14 -1.75; O 0.27 1.69 -1.26; O -0.22 -1.63 1.36; O 1.98 0.37 0.68; O -1.68 0.01 -1.46; O -1.20 0.82 1.70; Zr -2.15 -0.46 0.49; O 1.09 -1.74 -1.11; Zr 0.77 0.01 2.29; Al 0.54 -2.87 0.24; O 2.27 0.39 -2.10; Al -1.31 2.25 -1.75; Zr 2.18 2.25 -0.67; O -0.06 -0.51 -3.33; O -2.82 -2.31 0.26; O 0.42 1.91 3.18; O -0.73 -3.70 -0.72; Al 3.59 0.60 1.38; Al -1.43 1.93 3.10; O 2.07 3.15 1.17; O 1.66 -1.57 3.28"}}, "barrier_to_diffusion_eV": {"r²SCAN+rVV10": 2.24, "rev-vdW-DF2": 2.18, "PBE0-D3(BJ)": 2.18, "r²SCAN": 2.22}, "the_step_across_that_top_in_r²SCAN+rVV10": {"gas's_move_Å": 0.4, "film's_largest_move_Å": 0.9, "top_above_the_minima_on_its_two_sides,_at_the_relaxations'_settings_eV": [0.13, 0.11]}}, "cell 4": {"search": "The potential tried 74 windows and relaxed 86 hops among 51 sites, in 53,099 force calls. The path repeats after 10.8 Å. DFT was run at 2 of its 9 tops, and at 0 of rival paths.", "highest_top": {"energy_above_the_free_gas_eV": {"r²SCAN+rVV10": 2.24, "rev-vdW-DF2": 2.33, "PBE0-D3(BJ)": 2.02, "r²SCAN": 2.34}, "r²SCAN+rVV10": {"it_is": "a converged saddle", "zero-point_energy_above_the_free_gas's_eV": 0.22, "gas's_wavenumbers_per_cm": [650, 750, 1130, 1400, 4000], "gas's_bonds_Å": [0.759], "nearest_contacts_Å": "H···O 1.76, H···O 1.77, H···O 1.96, H···Al 2.11, H···Zr 2.13, H···Al 2.22", "gas's_Bader_charge": -0.06, "from_its_centre_to_the_untouched_film's_nearest_atom_Å": 1.64, "film's_largest_move_Å": "O 0.51", "film's_strain_energy_eV": 0.78, "film's_bonds_changed": "none", "gas's_atoms_from_its_centre_Å": "H -0.16 -0.26 -0.23; H 0.16 0.26 0.23", "film's_atoms_within_4_Å_of_that_centre": "O 0.28 -0.77 1.89; O -0.75 -0.48 -1.88; O 0.12 1.81 1.06; Zr -1.57 1.35 -0.41; Al 1.03 -1.75 0.69; Al 1.01 -0.66 -2.08; O 0.11 1.96 -1.43; O 2.04 -1.20 -0.69; O -0.17 -2.65 -0.30; Al 0.90 0.94 2.41; O -2.84 -0.48 -0.19; Al 1.15 2.69 -0.15; Zr -2.04 -2.34 -0.85; Al -0.93 -1.01 3.12; O -2.75 1.49 1.52; O 2.63 0.19 2.26; O 1.71 0.62 -2.99; O 2.75 2.19 0.49; O -2.64 1.19 -2.30; O 1.69 -3.13 1.45; O -0.31 0.56 3.80; O -2.64 -0.82 2.72; O -2.18 3.26 -0.47; O 0.99 -1.92 -3.31"}}, "barrier_to_diffusion_eV": {"r²SCAN+rVV10": 2.13, "rev-vdW-DF2": 2.12, "PBE0-D3(BJ)": 1.98, "r²SCAN": 2.1}, "the_step_across_that_top_in_r²SCAN+rVV10": {"gas's_move_Å": 3.3, "film's_largest_move_Å": 0.6, "smallest_ring_found_that_the_gas_passes_through": "Al₃ZrO₄", "top_above_the_minima_on_its_two_sides,_at_the_relaxations'_settings_eV": [0.49, 1.17]}}, "cell 5": {"search": "The potential tried 72 windows and relaxed 78 hops among 48 sites, in 48,859 force calls. The path repeats after 10.9 Å. DFT was run at 1 of its 8 tops, and at 5 of rival paths.", "highest_top": {"energy_above_the_free_gas_eV": {"r²SCAN+rVV10": 2.17, "rev-vdW-DF2": 2.25, "PBE0-D3(BJ)": 1.95, "r²SCAN": 2.27}, "r²SCAN+rVV10": {"it_is": "a converged saddle", "zero-point_energy_above_the_free_gas's_eV": 0.21, "gas's_wavenumbers_per_cm": [500, 750, 1060, 1340, 4070], "gas's_bonds_Å": [0.759], "nearest_contacts_Å": "H···O 1.74, H···Al 1.78, H···O 1.90, H···O 2.25, H···Al 2.41, H···O 2.42", "gas's_Bader_charge": -0.06, "from_its_centre_to_the_untouched_film's_nearest_atom_Å": 1.17, "film's_largest_move_Å": "O 1.18", "film's_strain_energy_eV": 1.35, "film's_bonds_changed": {"broken": {"Al–O": 1}, "made": {"Al–O": 1, "Zr–O": 1}}, "gas's_atoms_from_its_centre_Å": "H 0.07 -0.15 -0.34; H -0.07 0.15 0.34", "film's_atoms_within_4_Å_of_that_centre": "Al -0.97 1.10 -1.04; O 0.03 -0.47 1.96; O -0.13 -0.02 -2.23; O 0.63 2.14 -0.87; Al 0.31 -2.06 1.21; O 0.10 -2.39 -0.56; O -1.68 2.02 0.35; Al 0.40 -1.72 -2.20; O -2.67 0.34 -1.18; O 2.53 0.86 1.30; Al -1.57 0.08 2.54; Zr 1.25 1.18 2.85; Zr 2.44 2.45 -0.03; O 0.99 3.00 1.53; O -0.80 1.52 3.08; O 1.91 -2.47 1.74; O -1.28 2.44 -2.37; O -0.95 -2.98 2.00; O 3.51 -1.19 -0.28; Zr -0.55 3.68 0.20; O -3.18 0.31 1.99; Zr 0.28 1.55 -3.61; O 2.05 -1.71 -2.92"}}, "barrier_to_diffusion_eV": {"r²SCAN+rVV10": 2.05, "rev-vdW-DF2": 2.04, "PBE0-D3(BJ)": 1.9, "r²SCAN": 2.02}, "the_step_across_that_top_in_r²SCAN+rVV10": {"gas's_move_Å": 4.6, "film's_largest_move_Å": 0.2, "smallest_ring_found_that_the_gas_passes_through": "Al₃Zr₂O₅", "top_above_the_minima_on_its_two_sides,_at_the_relaxations'_settings_eV": [1.91, 1.58]}}}, "notes_on_the_results": {"doubts": ["The gas broke up or bonded to the film in 69 of the learned potential's 1496 relaxations to a site, and in r²SCAN+rVV10's runs at 1 of 52 sites and tops. Those runs are left out. Many starts force it into tight places, so that share isn't a likelihood. Such a reaction could hold it more tightly, or carry it through in another form. A path also has to go round any hop in which it reacts, which can make the barrier far higher.", "In cell 1, r²SCAN+rVV10 confirmed no saddle at 1 of the path's tops, and slid well aside and below the proposal there, so the value may be too low.", "The search in cell 1 stopped at its limit, so a lower path is more likely to have been missed there.", "In r²SCAN+rVV10 the gas reacts with the film on its way down from cell 2's highest top. That top is still counted, but the gas wouldn't stay whole on that path.", "Across cell 3's highest top the gas's centre moves only 0.4 Å, so there it only turns or shifts, and a lower path may avoid that.", "The search in cell 4 stopped at its limit, so a lower path is more likely to have been missed there.", "The search in cell 5 stopped at its limit, so a lower path is more likely to have been missed there."]}, "run_times": ["r²SCAN+rVV10 relaxation and vibrations of the free gas, in VASP (2 atoms): 198 s on 16 vCPUs (AMD EPYC).", "single points in r²SCAN+rVV10, then rev-vdW-DF2, then r²SCAN, then PBE0-D3(BJ), in VASP, 16 runs (2 to 112 atoms): 162 to 3,998 s each on 16 vCPUs (AMD EPYC, Intel Xeon).", "r²SCAN+rVV10 relaxation of the film alone, in VASP, 11 runs (110 atoms): 166 to 1,157 s each on 16 vCPUs (AMD EPYC, Intel Xeon).", "the search for sites and paths with the learned potential PET-MAD-S 1.6, 5 runs (112 atoms): 8,153 to 10,714 s each on 16 vCPUs (AMD EPYC, Intel Xeon).", "r²SCAN+rVV10 relaxation of the gas at a site, in VASP, 16 runs (112 atoms): 152 to 423 s each on 16 vCPUs (AMD EPYC, Intel Xeon).", "r²SCAN+rVV10 search for the saddle at a top, in VASP, 36 runs (112 atoms): 310 to 2,557 s each on 16 vCPUs (AMD EPYC, Intel Xeon).", "r²SCAN+rVV10 relaxations from both sides of the highest top, in VASP, 5 runs (112 atoms): 870 to 3,282 s each on 16 vCPUs (AMD EPYC, Intel Xeon).", "single points in r²SCAN+rVV10, in VASP, 10 runs (110 atoms): 288 to 497 s each on 16 vCPUs (AMD EPYC, Intel Xeon).", "r²SCAN+rVV10 vibrations of the gas in the held film, in VASP, 10 runs (112 atoms): 624 to 1,533 s each on 16 vCPUs (AMD EPYC, Intel Xeon)."]}